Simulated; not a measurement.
{"formula": "BaFeO3", "space_group": "Pm-3m", "property": "magnetic moments under pressure", "method": {"name": "r²SCAN+U (U = 2.5 eV on Fe), from cells of slightly less and more volume with the shape and atoms relaxed, at 0 K", "program": "dft", "known_error": "In our tests of r²SCAN on three strongly magnetic metals, the net moment's fall with pressure was within 12% of the measured one in two of them, but three times too small in YFe₂, and in 29 crystals whose d ln m/d ln V was 1 or more, another meta-GGA found no magnetic order in half, and typically differed by a factor of two in the rest."}, "notes": ["The remaining notes are on the crystal's structure and ground state.", "r²SCAN+U can choose the wrong magnetic order, or give one to a crystal that really has none."], "caution": "The crystal's structure or ground state is in some doubt; see the notes after the results.", "structure": {"cell": {"a": 3.962}, "sites": [["Ba", "1a", 0, 0, 0], ["Fe", "1b", 0.5, 0.5, 0.5], ["O", "3c", 0, 0.5, 0.5]], "relaxed_in": "r²SCAN+U (U = 2.5 eV on Fe)", "starting_structure": "a calculated one from the Materials Project"}, "values": {"log_moment_slope_with_log_volume": 0.27, "hydrostatic_bulk_modulus_GPa": 149}, "measured": ["Measured: bulk modulus 120 GPa (powder X-ray diffraction in a diamond-anvil cell to 50 GPa)."], "ground_state": {"method": "r²SCAN+U", "program": "dft", "energy_above_hull_meV_per_atom": 48, "magnetic_order": "ferromagnetic"}, "notes_on_the_results": {"notes": ["With 2% less and more volume (steps of 0.02 in ln V), and the shape and atoms relaxed, in the same magnetic order, the pressure changes by +3.12 and −2.82 GPa, which is a bulk modulus of 149 GPa.", "The integral of the spin density's size, which is 0.87 μB per atom, changes by −0.52% when squeezed and by +0.55% when stretched, so d ln m/d ln V is 0.27. The net moment changes by 0.000 and +0.006 μB per formula unit.", "The remaining notes are on the crystal's structure and ground state.", "The crystal lies 48 meV per atom above another structure of this formula, in space group R3m.", "The Fe ions lie on a symmetry axis and, by a rough count from the net moment, may have their d level partly filled, and no run started from a Jahn–Teller distortion that alternates from ion to ion. So r²SCAN+U could have missed a gap that needs such a distortion, or an order of the orbitals or charges.", "The crystal comes out as a metal with its U, which suits insulators: a U favours moments, and an order of charges or orbitals that would open a gap can be missed."]}, "run_times": {"this_property": ["r²SCAN+U relaxation in a fixed cell, 3 runs (5 atoms, 1,372 k-points, spin-polarised, 1 step): 11 s each on 4 vCPUs (AMD EPYC), summing to 33 s."]}}